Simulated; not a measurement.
{"formula": "CoCN2", "space_group": "P6_3/mmc", "property": "orbital make-up of the electronic states", "method": {"name": "r²SCAN, with Löwdin's projections of the states", "program": "our DFT code", "known_error": "In our tests on 61 crystals, our DFT code and VASP agreed within 0.05 eV on a centre and 1 point on a share nine times in ten, but another choice of orbitals often changes a share by 10 to 60% of itself, and typically moves a centre by 0.1 eV, or by 0.3 for an early metal's d and 0.7 for a metal's p."}, "notes": ["Our DFT code projects the states on free atoms' orbitals, made orthogonal by Löwdin's method, and our own script averages over energy, so counts and shares are approximate.", "A shell's centre is the mean energy of the middle 80% of its filled states, over all its element's atoms, and its marks are the means around their 10% and 90% points. Its count includes its share of the bonds, so a formally empty shell has one too.", "What a shell has below the lowest energy that is counted, as in the 2s bands of N, O and F, is left out, so its count can be short.", "Energies are from the valence-band top, and states are counted down to −12 eV. A shell may have gaps between its marks, so its centre is a mean and needn't be a level. Weight in a distant band can pull a mark far out, and the centre too.", "The shares of the highest filled and the lowest empty state are means over any states that are degenerate with them. Those within 0.3 eV can differ, since a flatter band nearby can outweigh that state.", "The rest of the states lies in shells that aren't named, such as most elements' outer s, or in no orbital, as between the atoms. Most metals' empty p shells aren't projected on, so their neighbours' counts and shares take in part of that weight.", "The remaining notes are on the crystal's structure and ground state.", "r²SCAN can choose the wrong magnetic order, or give one to a crystal that really has none.", "r²SCAN puts the magnetic metals Cr, Fe and Co too low in energy beside many of their compounds, so this crystal's energy above the hull may be too high."], "caution": "The crystal's structure or ground state is in some doubt; see the notes after the results.", "structure": {"cell": {"a": 3.171, "c": 9.345}, "sites": [["Co", "2a", 0, 0, 0], ["C", "2c", "1/3", "2/3", 0.25], ["N", "4f", "1/3", "2/3", 0.1187]], "relaxed_in": "r²SCAN", "starting_structure": "a calculated one from the Materials Project"}, "values": {"filled_shells": {"Co 3d": {"electrons_per_atom": 7.3, "centre_eV": -2.4, "lower_mark_eV": -5.4, "upper_mark_eV": -0.4}, "C 2p": {"electrons_per_atom": 1.9, "centre_eV": -6.25, "lower_mark_eV": -7.8, "upper_mark_eV": -2.8}, "N 2p": {"electrons_per_atom": 4.1, "centre_eV": -5.27, "lower_mark_eV": -8.5, "upper_mark_eV": -1.4}}, "shares_within_0.3_eV_of_the_valence_band_top_percent": {"Co 3d": 70, "N 2p": 28, "C 2p": 1, "the rest": 1}, "shares_within_0.3_eV_of_the_conduction_band_bottom_percent": {"Co 3d": 94, "N 2p": 3, "the rest": 3}, "shares_of_the_highest_filled_state_percent": {"Co 3d": 71, "N 2p": 28}, "shares_of_the_lowest_empty_state_percent": {"Co 3d": 94, "the rest": 6}}, "ground_state": {"method": "r²SCAN", "program": "our DFT code", "energy_above_hull_meV_per_atom": 109, "magnetic_order": "antiferromagnetic"}, "notes_on_the_results": {"notes": ["The remaining notes are on the crystal's structure and ground state.", "Without a U, the gap in r²SCAN of a compound with moments on an open d shell can be several times too narrow."]}, "run_times": {"this_property": ["Our DFT code, r²SCAN single point with density of states (8 atoms, 363 k-points, 2,400-point k-mesh for the density of states, spin-polarised): 11 s on 16 vCPUs (AMD EPYC)."]}}